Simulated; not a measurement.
{"formula": "CsHf2Br9", "space_group": "P2/c", "property": "band gap", "method": {"name": "HSE06, without phonons or spin–orbit coupling, but for the values that name the coupling", "program": "dft", "known_error": "In our tests on ten ionic halides to which it gave 4 to 6 eV, HSE06 was 1.1 to 2.6 eV narrower than the measured band gap."}, "notes": ["HSE06's band edges were sought on its k-mesh, at points where the ground state's bands lie at or near their edges, and where its own levels pointed to a narrower gap. So a place that symmetry doesn't fix is usually taken from those bands, and is only rough.", "The change that spin–orbit coupling makes to the gap is from HSE06 made self-consistent with it.", "Coordinates of k are in the reciprocal axes of the conventional cell."], "structure": {"cell": {"a": 9.946, "b": 6.662, "c": 12.976, "beta": 112.69}, "sites": [["Cs", "2e", 0, 0.0915, 0.25], ["Hf", "4g", 0.3244, 0.2477, 0.6314], ["Br", "2f", 0.5, 0.4505, 0.25], ["Br", "4g", 0.1058, 0.4015, 0.6535], ["Br", "4g", 0.2039, 0.0823, 0.0536], ["Br", "4g", 0.2961, 0.4075, 0.4506], ["Br", "4g", 0.4112, 0.0909, 0.8439]], "relaxed_in": "r²SCAN+rVV10", "starting_structure": "a calculated one from the Materials Project"}, "values": {"band_gap_eV": 4.12, "gap_type": "indirect", "valence_top_at": "near k = (0, 0.4, 0)", "conduction_bottom_at": "zone-boundary point k = (0.5, 0, 0)", "least_direct_gap_eV": 4.24, "least_direct_gap_at": "near k = (0.5, 0.25, 0)", "band_gap_with_spin_orbit_eV": 4.03, "least_direct_gap_with_spin_orbit_eV": 4.1}, "ground_state": {"method": "r²SCAN+rVV10", "program": "dft", "energy_above_hull_meV_per_atom": 0, "band_gap_eV": 3.38, "band_gap_with_spin_orbit_eV": 3.32, "magnetic_order": "none"}, "run_times": {"this_property": ["HSE06 single point with band energies, 2 runs (24 atoms, 9 k-points): 36 s (bands at 3 k-points) and 52 s (bands at 9 k-points) on 32 vCPUs (AMD EPYC).", "HSE06+SOC single point with band energies (24 atoms, 9 k-points, bands at 3 k-points): 10 min on 8 vCPUs (AMD EPYC).", "Together these used 2.1 vCPU-hours."]}}